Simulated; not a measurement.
{"formula": "EuIr4B4", "space_group": "P4_2/n", "property": "orbital make-up of the electronic states", "method": {"name": "r²SCAN, with Löwdin's projections of the states", "program": "our DFT code", "known_error": "In our tests on 61 crystals, our DFT code and VASP agreed within 0.05 eV on a centre and 1 point on a share nine times in ten, but another choice of orbitals often changes a share by 10 to 60% of itself, and typically moves a centre by 0.1 eV, or by 0.3 for an early metal's d and 0.7 for a metal's p."}, "notes": ["Our DFT code projects the states on free atoms' orbitals, made orthogonal by Löwdin's method, and our own script averages over energy, so counts and shares are approximate.", "A shell's centre is the mean energy of the middle 80% of its filled states, over all its element's atoms, and its marks are the means around their 10% and 90% points. Its count includes its share of the bonds, so a formally empty shell has one too.", "Energies are from the Fermi level, and states are counted down to −12 eV, or −17 for Eu 5d and B 2p. A shell may have gaps between its marks, so its centre is a mean and needn't be a level. Weight in a distant band can pull a mark far out, and the centre too.", "Densities of states are of both spins, and are converged to about 5%, except beside narrow peaks and in dips. Those at the Fermi level are averaged over about 0.1 eV, so beside a steep edge they take in its tail.", "The rest of the states lies in shells that aren't named, such as most elements' outer s, or in no orbital, as between the atoms. Most metals' empty p shells aren't projected on, so their neighbours' counts and shares take in part of that weight.", "The d shell of Eu is wide enough to take in part of the neighbours' states, so its weight in the filled states and at the Fermi level can be too high.", "These states are calculated without spin–orbit coupling, which would split Eu 4f and Ir 5d.", "The remaining notes are on the crystal's structure and ground state.", "r²SCAN puts Eu's filled 4f levels too high, which narrows the gap of a compound of divalent Eu or closes it, and its volume can be 5% too small. It also binds trivalent Eu too weakly, by about 0.6 eV for each Eu atom beyond its usual error, in our test against measurement.", "r²SCAN can choose the wrong magnetic order in a metal."], "caution": "The crystal's structure or ground state is in some doubt; see the notes after the results.", "values": {"filled_shells": {"Eu 5d": {"electrons_per_atom": 1.7, "centre_eV": -4.1, "lower_mark_eV": -10.2, "upper_mark_eV": -0.7}, "Eu 4f": {"electrons_per_atom": 6.7, "centre_eV": -0.5, "lower_mark_eV": -0.7, "upper_mark_eV": -0.3}, "Ir 5d": {"electrons_per_atom": 7.8, "centre_eV": -4.03, "lower_mark_eV": -7.3, "upper_mark_eV": -1.3}, "B 2p": {"electrons_per_atom": 2.4, "centre_eV": -5.27, "lower_mark_eV": -8.8, "upper_mark_eV": -2.0}}, "states_at_the_fermi_level_per_eV_per_atom": 0.63, "mean_states_per_eV_per_atom_in_ranges_from_the_fermi_level": {"−1.5 to 0 eV": 0.86, "−0.3 to 0 eV": 0.67, "0 to 0.3 eV": 0.41, "0 to 1.5 eV": 0.33}, "shares_at_the_fermi_level_percent": {"Ir 5d": 46, "Eu 4f": 30, "B 2p": 11, "Eu 5d": 6, "the rest": 6}, "states_at_the_fermi_level_per_eV_per_atom_of_its_element": {"Eu 5d": 0.35, "Eu 4f": 1.7, "Ir 5d": 0.66, "B 2p": 0.16}}, "structure": {"origin_choice": 2, "cell": {"a": 7.662, "c": 3.953}, "sites": [["Eu", "2a", 0.25, 0.25, 0.25], ["Ir", "8g", 0.0933, 0.6397, 0.1432], ["B", "8g", 0.0281, 0.9073, 0.143]], "relaxed_in": "r²SCAN", "starting_structure": "a measured one from the Crystallography Open Database"}, "ground_state": {"method": "r²SCAN", "program": "our DFT code", "energy_above_hull_meV_per_atom": 0, "magnetic_order": "antiferromagnetic", "kind_of_order_is_decided_in_this_method": false}, "notes_on_the_results": {"notes": ["Within 1.5 eV of the Fermi level the density of states, per eV and atom and averaged over about 0.1 eV, is highest (2.00) at −0.60 eV. It stays above half of that from −0.72 to −0.28 eV. Within 1.5 eV of the Fermi level it is lowest (0.21) at +0.50 eV.", "The remaining notes are on the crystal's structure and ground state.", "The magnetic order is undecided, since the lowest states are too close to rank with confidence."]}, "run_times": {"this_property": ["Our DFT code, r²SCAN single point with density of states (36 atoms, 144 k-points, 612-point k-mesh for the density of states, spin-polarised): 4.2 min on 16 vCPUs (AMD EPYC)."]}}